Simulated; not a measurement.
{"formula": "MgTiSiO5", "space_group": "Cc", "property": "spin–orbit splittings at the band edges", "method": {"name": "r²SCAN with spin–orbit coupling", "program": "dft", "known_error": "In our tests on 11 semiconductors with no atom heavier than tellurium, r²SCAN's split-off energies were typically 5% under the measured ones (in Carrier and Wei, arXiv:cond-mat/0403409), while its gaps are usually too narrow, and its spin splittings have had only one test against measurement (Sakano et al., arXiv:1205.3005)."}, "notes": ["The bands, and so the gap, were made self-consistent with spin–orbit coupling, with no atom moved.", "Coordinates of k are in the reciprocal axes of the conventional cell.", "The remaining notes are on the crystal's structure and ground state.", "In a wide-gap oxide of Ti, V, Nb, Ta, Mo or W, the gap in r²SCAN is typically 0 to 15% below the measured edge of absorption, by our tests."], "caution": "The crystal's structure or ground state is in some doubt; see the notes after the results.", "structure": {"cell": {"a": 6.817, "b": 8.139, "c": 7.076, "beta": 115.12}, "sites": [["Mg", "4a", 0, 0.1771, 0], ["Ti", "4a", 0.0668, 0.5108, 0.3018], ["Si", "4a", 0.0835, 0.1583, 0.5641], ["O", "4a", 0.0221, 0.2549, 0.7336], ["O", "4a", 0.0647, 0.4149, 0.0656], ["O", "4a", 0.1728, 0.2883, 0.4447], ["O", "4a", 0.2486, 0.0078, 0.681], ["O", "4a", 0.3795, 0.447, 0.901]], "relaxed_in": "r²SCAN", "starting_structure": "a calculated one from the Alexandria database"}, "values": {"r²SCAN_gap_without_the_coupling_eV": 3.45, "r²SCAN_gap_with_the_coupling_eV": 3.45, "valence_top_at": "near k = (0.3, 0.01, −0.02)", "conduction_bottom_at": "Γ", "valence_spin_splitting_meV": 1, "conduction_spin_splitting_meV": 0, "conduction_spin_splitting_coefficient_α_eV_Å": "under 0.05"}, "ground_state": {"method": "r²SCAN", "program": "dft", "energy_above_hull_meV_per_atom": 62, "magnetic_order": "none"}, "notes_on_the_results": {"notes": ["Without the coupling, neither edge is a threefold level that lies clear of the other bands, so no split-off energy is given.", "Spins at the valence edge: the band's two branches lie within 1 meV of each other. The edge is a valley away from the k-points at which time reversal makes them meet, so it has no linear coefficient.", "Spins at the conduction edge: the band's two branches lie within 1 meV of each other. Near Γ they have no splitting that is linear in k, or one with a coefficient under 0.05 eV Å. The fit gives about 0.010, which is too small to be resolved here.", "The remaining notes are on the crystal's structure and ground state.", "The crystal's relaxation moved far from the starting structure."]}, "run_times": {"this_property": ["r²SCAN+SOC single point with band energies (16 atoms, 63 k-points, with a search for the band edges over many further k-points): 41 s on 16 vCPUs (AMD EPYC)."]}}